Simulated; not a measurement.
{"formula": "Cs4IBr3", "space_group": "Cmmm", "property": "effective masses", "method": {"name": "r²SCAN+rVV10 without spin–orbit coupling or phonons, as the bare bands' conductivity masses, averaged over each edge's carriers at 300 K", "program": "The DFT code and BoltzTraP2 26.3.1", "known_error": "We have no test on bands as narrow as its holes', whose masses depend strongly on the functional, and whose real carriers often hop as small polarons, while in our tests the electrons' masses of 12 semiconductors were 8% off HSE06's."}, "notes": ["A carrier's mass is the harmonic mean over directions.", "The distance to the next band is the least at one k-point, among the states within 0.1 eV of the edge.", "Spin–orbit coupling on its heavy atoms can change the masses markedly.", "The remaining notes are on the crystal's structure and ground state.", "The gap of a halide in r²SCAN+rVV10 is typically 25 to 35% too narrow, by our tests.", "With spin–orbit coupling a gap in r²SCAN+rVV10 is usually too narrow, so it needn't be nearer the real one than the gap without."], "structure": {"cell": {"a": 10.378, "b": 14.681, "c": 5.19}, "sites": [["Cs", "4g", 0.2378, 0, 0], ["Cs", "4j", 0, 0.2441, 0.5], ["I", "2c", 0.5, 0, 0.5], ["Br", "2d", 0, 0, 0.5], ["Br", "4e", 0.25, 0.25, 0]], "relaxed_in": "r²SCAN+rVV10", "starting_structure": "a calculated one from the Alexandria database"}, "values": {"electron_mass_mₑ": 0.38, "electron_density_of_states_mass_mₑ": 0.37, "effective_density_of_conduction_states_at_300_K_per_cm3": 5.7e+18, "conduction_bottom_at": "Γ", "distance_to_the_next_conduction_band_eV": 0.35, "hole_mass_mₑ": 4.3, "hole_masses_by_direction_mₑ": {"along c": 1.8, "along a": 8.6, "along b": 36}, "hole_density_of_states_mass_mₑ": 5.3, "effective_density_of_valence_states_at_300_K_per_cm3": 3e+20, "valence_top_at": "Γ", "distance_to_the_next_valence_band_eV": 0.02}, "ground_state": {"method": "r²SCAN+rVV10", "program": "dft", "energy_above_hull_meV_per_atom": 48, "magnetic_order": "none"}, "run_times": {"this_property": ["r²SCAN+rVV10 single point with band energies (8 atoms, 32 k-points, bands at 33 k-points): 14 s on 4 vCPUs (AMD EPYC).", "r²SCAN+rVV10 single point with band energies, 5 runs (8 atoms, 32 k-points): from 8 s (bands at 162 k-points) to 20 s (bands at 320 k-points) on 16 vCPUs (AMD EPYC), summing to 59 s.", "BoltzTraP2, band interpolation and Boltzmann transport (8 atoms, 8 bands, 392 irreducible k-points): 9 s on 4 vCPUs (AMD EPYC).", "Together these used 17 vCPU-minutes."]}}